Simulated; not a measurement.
{"formula": "YBiO3", "space_group": "R3c", "property": "electronic permittivity and Born charges", "method": {"name": "HSE06 perturbation theory, with the ions held, on the structure from r²SCAN", "program": "dft", "known_error": "In our tests of HSE06 on 19 crystals without moments, the electronic permittivity was typically 2% from the measured one, and at worst 35% too low."}, "notes": ["The indices and the reflectance, at normal incidence, hold well below the gap and above the vibrations, and the polarisability is by Clausius and Mossotti's relation. A single permittivity is a mean over directions, and the single index and the reflectance follow from the mean electronic permittivity. The principal indices are listed lowest first, and the birefringence is their spread.", "Tensors have x along a and y in the plane of a and b, and a Born tensor is that of the atom at its site's listed position, with a row for each direction of the field.", "The structure's stability wasn't tested in HSE06.", "The values leave out spin–orbit coupling.", "The remaining notes are on the crystal's structure and ground state.", "With spin–orbit coupling a gap in r²SCAN is usually too narrow, so it needn't be nearer the real one than the gap without."], "caution": "The crystal's structure or ground state is in some doubt; see the notes after the results.", "values": {"electronic_permittivity": 4.61, "refractive_index": 2.15, "principal_refractive_indices": [2.127, 2.156, 2.156], "birefringence": 0.03, "reflectance_below_the_gap": 0.133, "electronic_polarisability_Å3_per_formula_unit": 10.4, "electronic_permittivity_tensor": [[4.65, 0, 0], [0, 4.65, 0], [0, 0, 4.52]], "born_charges_e": [{"site": "Y", "mean": 3.72, "tensor": [[3.84, 0.11, 0], [-0.11, 3.84, 0], [0, 0, 3.46]]}, {"site": "Bi", "mean": 4.23, "tensor": [[4.27, -0.48, 0], [0.48, 4.27, 0], [0, 0, 4.15]]}, {"site": "O", "mean": -2.65, "tensor": [[-2.31, 0.49, -0.85], [0.2, -3.1, 0.16], [-0.81, 0, -2.54]]}]}, "structure": {"cell": {"a": 6.055, "c": 15.025}, "sites": [["Y", "6a", 0, 0, 0], ["Bi", "6a", 0, 0, 0.2119], ["O", "18b", 0.0464, 0.2907, 0.1118]], "relaxed_in": "r²SCAN", "starting_structure": "a calculated one from the Materials Project"}, "ground_state": {"method": "r²SCAN", "program": "dft", "energy_above_hull_meV_per_atom": 65, "magnetic_order": "none"}, "notes_on_the_results": {"notes": ["The remaining notes are on the crystal's structure and ground state.", "Another structure of this formula, one built by analogy in space group C2/c, lies 14 meV per atom below the crystal.", "Without spin–orbit coupling, a wide gap in r²SCAN of an oxide of Bi is typically within about 10% of the measured edge of absorption."]}, "run_times": {"this_property": ["HSE06 single point (10 atoms, 16 k-points): 7 s on 16 vCPUs (AMD EPYC).", "HSE06 DFPT permittivity and Born charges with their ground state (10 atoms, 16 k-points, 32-point k-mesh for the field's response in a reduced basis, 384-point k-mesh for the sum of the electric susceptibility, 2×2×2 k-mesh for the exact exchange in that response): 14 min on 16 vCPUs (AMD EPYC).", "Together these used 3.8 vCPU-hours."]}}